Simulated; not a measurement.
{"formula": "Ca2Ir5SnSi2", "space_group": "P4/mbm", "property": "electric field gradients and quadrupole couplings", "method": {"name": "r²SCAN", "program": "dft", "known_error": "These runs use's own PAW data, which differ from the ground state's."}, "notes": ["The gradients are for atoms at rest. Vzz is the tensor's principal value of largest size. A coupling is the size of eQVzz/h, for the isotope's tabulated quadrupole moment Q (Stone, IAEA, INDC(NDS)-0833, 2021). A site's number counts its element's sites in the structure's order.", "Spin–orbit coupling is left out, which can move the gradients at and beside Ir and Sn. In our tests it moved some heavy elements' by next to nothing, and Bi's in Bi₂Se₃ by over half."], "caution": "Some of these results are doubtful; see the notes after them.", "structure": {"cell": {"a": 9.785, "c": 3.465}, "sites": [["Ca", "4g", 0.1751, 0.6751, 0], ["Ir", "2c", 0, 0.5, 0.5], ["Ir", "8j", 0.0691, 0.2163, 0.5], ["Sn", "2a", 0, 0, 0], ["Si", "4g", 0.3769, 0.8769, 0]], "relaxed_in": "r²SCAN", "starting_structure": "a calculated one from the Alexandria database"}, "values": {"sites": {"Ca": {"Vzz_1e21_V_per_m2": -1.55, "asymmetry": 0.03, "isotope": "43Ca", "quadrupole_coupling_size_MHz": 1.53, "highest_NQR_line_MHz": 0.329}, "Ir1": {"Vzz_1e21_V_per_m2": 13.9, "asymmetry": 0.48, "Vzz_axis": "along c", "isotope": "191Ir", "quadrupole_coupling_size_MHz": 275, "highest_NQR_line_MHz": 143}, "Ir2": {"Vzz_1e21_V_per_m2": 11.9, "asymmetry": 0.48, "Vzz_axis": "along c", "isotope": "191Ir", "quadrupole_coupling_size_MHz": 234, "highest_NQR_line_MHz": 121}, "Sn": {"Vzz_1e21_V_per_m2": 8.87, "asymmetry": 0.0}, "Si": {"Vzz_1e21_V_per_m2": -1.97, "asymmetry": 0.52}}}, "ground_state": {"method": "r²SCAN", "program": "dft", "energy_above_hull_meV_per_atom": 85, "magnetic_order": "none"}, "notes_on_the_results": {"notes": ["At Ir1, a coarser mesh of k-points changes the gradient by 9%.", "By Löwdin's projections in the DFT code, Ir1's d orbitals hold 8.16 electrons, and dxy + dx²−y² − (dxz + dyz)/2 − dz² is 0.00, with z along the axis of Vzz; Ir2's d orbitals hold 8.19 electrons, and dxy + dx²−y² − (dxz + dyz)/2 − dz² is −0.01, with z along the axis of Vzz. These counts move charge from anions to cations, so they compare only between sites with like neighbours, and to about 0.03 electron. A positive imbalance makes Vzz more positive, but uneven p orbitals, which aren't counted, often outweigh it.", "The gradient at Ir1 and Ir2 is less sure than the known error says.", "At Ca, Sn and Si, a coarser mesh of k-points may change the gradient by up to a quarter, or by 0.04 × 10²¹ V/m² where it is small."]}, "run_times": {"this_property": ["r²SCAN single point with electric field gradients (20 atoms, 550 k-points): 60 s on 4 vCPUs (Intel Xeon).", "r²SCAN single point with electric field gradients on a coarser k-mesh as a check (20 atoms, 252 k-points): 64 s on 4 vCPUs (Intel Xeon).", "r²SCAN single point (20 atoms, 252 k-points): 40 s on 16 vCPUs (Intel Xeon).", "Together these used 19 vCPU-minutes."]}}